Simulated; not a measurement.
{"formula": "InSnTe", "space_group": "R-3m", "property": "relaxed structure and formation energy", "method": {"name": "r²SCAN+rVV10", "program": "dft", "known_error": "On layered crystals in our tests, it missed measured formation enthalpies by 0.08 eV per atom and volumes by 1.9% on average. Its competing phases and elements may have used any of our builds. Put on one zero, their energies agreed within 0.13 meV per atom in nine of ten, but about one magnetic run in fifty ended in another state."}, "notes": ["A learned potential took the relaxation's first steps, and DFT finished it. No distortion of lower symmetry was looked for, except any that an order of spins or orbitals brings, so the crystal may be unstable against one.", "The hull is built from a list of measured and predicted phases of these elements, in the same method. Most of those were relaxed by a learned potential and then loosely by DFT, which in a few left the potential's cell as it was.", "The formation energy is relative to fcc In, grey Sn and trigonal Te.", "Our list of phases has no other structure of this formula, so none was compared."], "caution": "Some of these results are doubtful; see the notes after them.", "values": {"formation_energy_eV_per_atom": -0.276, "energy_above_hull_meV_per_atom": 16, "cohesive_energy_eV_per_atom": 3.15, "band_gap_eV": 0.09, "gap_is_direct": true, "least_direct_gap_eV": 0.09, "density_g_per_cm3": 5.58, "volume_Å3_per_atom": 35.84, "magnetic_order": "none", "formation_energy_with_spin_orbit_eV_per_atom": -0.275, "band_gap_with_spin_orbit_eV": 0.0, "states_at_fermi_level_with_spin_orbit_per_eV_per_atom": 0.002, "dimensions_of_bonding": 2, "is_polar": false, "nearest_neighbours_Å": {"Sn–Sn": 2.77, "In–Sn": 2.79, "In–Te": 2.88}, "neighbours": {"In": "1 Sn at 2.79 Å and 3 Te at 2.88 Å [InTe₃, with angles of 101°]", "Sn": "3 Sn at 2.77 Å and 1 In at 2.79 Å", "Te": "3 In at 2.88 Å [TeIn₃ trigonal pyramid]"}, "lowest_mixture_of_other_formulas": [{"formula": "InTe", "space_group": "R3m", "share_of_atoms": 0.667, "formation_energy_eV_per_atom": -0.439, "structure_is_by_analogy": true}, {"formula": "Sn", "share_of_atoms": 0.333}], "energy_above_that_mixture_meV_per_atom": 16}, "structure": {"cell": {"a": 4.45, "c": 37.613}, "sites": [["In", "6c", 0, 0, 0.2454], ["Sn", "6c", 0, 0, 0.3197], ["Te", "6c", 0, 0, 0.1224]], "relaxed_in": "r²SCAN+rVV10", "before_relaxation": {"source": "a calculated one, made by putting other elements into a structure from the Materials Project or the Crystallography Open Database and relaxing it with the learned potential PET-OMat", "space_group": "R-3m", "cell": {"a": 4.533, "c": 39.099}, "sites": [["In", "6c", 0, 0, 0.2471], ["Sn", "6c", 0, 0, 0.3198], ["Te", "6c", 0, 0, 0.1193]]}}, "notes_on_the_results": {"notes": ["The values with spin–orbit coupling rest on a further run, with no atom moved. All the others leave it out. The states at the Fermi level that it has with the coupling are averaged over about 0.1 eV, and the mesh of k-points doesn't resolve so few.", "With a gap as narrow as this crystal's, r²SCAN+rVV10 can put the wrong valley lowest, as it does in Ge.", "Through its 3 Te, In shares corners with 6 In (In–Te–In 101°). That count leaves out Sn.", "The strongest bonds, judged by their lengths, form layers, and the shortest contact between those is Te–Te at 4.21 Å.", "No moments survive from a start with parallel spins.", "The band gap is direct, at the zone-boundary point k = (0, 0, 1.5). Here k is in the reciprocal axes of the conventional cell.", "With spin–orbit coupling any gap is at most 0.02 eV.", "In r²SCAN+rVV10, a gap as narrow as this crystal's is often half the real one, or less."]}, "run_times": {"relaxation_and_ground_state": ["r²SCAN+rVV10 single point, 2 runs (6 atoms): 8 s (64 k-points) and 10 s (49 k-points, spin-polarised) on 4 vCPUs (Intel Xeon).", "r²SCAN+rVV10 relaxation, 2 runs (6 atoms): 9 s (100 k-points, 7 steps) and 15 s (196 k-points, 5 steps) on 4 vCPUs.", "r²SCAN+rVV10 single point with band energies, 3 runs (6 atoms, 98 k-points): from 7 s (bands at 14 k-points) to 11 s (bands at 3 k-points) on 4 vCPUs, summing to 28 s.", "r²SCAN+rVV10+SOC single point with band energies (6 atoms, 64 k-points, bands at 9 k-points): 8 s on 4 vCPUs (Intel Xeon 6975P-C).", "r²SCAN+rVV10+SOC single point with density of states (6 atoms, 100 k-points, 800-point k-mesh for the density of states): 27 s on 4 vCPUs (Intel Xeon 6975P-C).", "Together these used 7.0 vCPU-minutes."]}}